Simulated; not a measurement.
{"reaction": "[Hg(NH₃)₄]²⁺ + NH₃ ⇌ [Hg(NH₃)₅]²⁺", "what": "Binding of NH₃, to give Hg(II) with 5 × ammonia, at a net charge of +2", "ligand": {"name": "ammonia", "as_a_neutral_molecule": "NH₃", "SMILES_without_its_movable_protons,_and_with_its_donors_numbered": "[NH3:1]"}, "about": "An equilibrium in water at 25 °C and infinite dilution, of the sort that decides what wet etches, cleans and polishes dissolve and keep in solution. A complex here has one central atom, and is given in its lowest form found, with whatever number of bound waters that has. Ions and ligands are crossed to fill series, so many of these species would really precipitate, polymerise or react further, or form too slowly to be seen, and none of that is considered.", "series": ["Binding of NH₃, to give M(II) with 5 × ammonia, at a net charge of +2", "Binding of L, with a charge of 0, to give Hg(II) with 5 × L, at a net charge of +2", "Binding of NH₃, to give Hg(II) with n × ammonia, at a net charge of +2"], "method": {"solvent": "There are two models of the water, both inside a continuum. The fuller one gives each solute 12 explicit outer waters, beyond any that are bound to its centre. The other has no outer waters. The continuum has no hydrogen bonds, and hydrates small or highly charged ions too weakly, so without outer waters a reaction that neutralises charge is often too favourable by many powers of ten.", "structures": "The learned potential OrbMol-v2, with a cheap continuum and corrections from DFT, searched the number of bound waters, the donors, the protons' places, the shape and the conformation. The lowest forms were then relaxed in B3LYP-D4 by PySCF, in C-PCM water with SMD's radii, with def2-SVP on H to F, def2-TZVP on heavier atoms (less the main groups' f functions), and diffuse functions on N, chalcogens and halogens. They were ranked by their free energy in ωB97M-V, the main method, less 8 kJ/mol for each bound water, which is our estimate of its gain from outer waters. The lowest was given outer waters, as were any close second and any likely form with one or two more bound waters, which may last only among outer ones. The lowest of those was then taken, by that method and the potential's vibrations, or by DFT's own where those were in doubt. It's used in every method. The model with no outer waters uses the form from which that cluster was begun, which needn't be its own lowest. Except under its clusters, a species is described below as it is with no outer waters.", "outer_waters": "The learned potential searched about 250 arrangements of the outer waters on that form, and B3LYP-D4 relaxed the whole of the likeliest cluster in which the solute keeps its protons and ligands. Its vibrations are from one-sided differences of DFT's forces, less the potential's estimate of their anharmonic error. A solute X has the chemical potential of X(H₂O)₁₂, less that of (H₂O)₁₂ at a twelfth of the liquid's concentration. One minimum so stands for the liquid's many arrangements. Bound waters may come off as it relaxes, which leaves more than 12 outer ones, and those further ones are subtracted at water's own chemical potential. The solute's conformation isn't searched again among the waters, so it may keep an inner hydrogen bond that they would really open. A free ligand, or an ion with only water's ligands, usually has the mean of two or three independent searches. Any CCSD(T) value with outer waters is ωB97M-V's, plus what CCSD(T) changes in the reaction without them, in which each proton is for this counted as H₃O⁺ less H₂O. There is none if a species has another form among the waters.", "free_energies": "All methods share the terms for nuclear motion: a rigid rotor with B3LYP-D4's unscaled harmonic vibrations, from differences of its forces, with Grimme's free-rotor entropy for modes under about 100 cm⁻¹. Small imaginary wavenumbers, which waters' nearly free turns often give, count as real. The terms include the spin's multiplicity and the symmetry number, which for a complex and its clusters is that of its donors on the nearest ideal polyhedron, halved if it's chiral and its ligand isn't. A linear complex has the whole molecule's, if that is larger. Other forms, conformers and orbital degeneracy aren't counted. Solutes are at 1 mol/L, and water is the pure liquid.", "energies": "Final energies are single points by PySCF, in the def2-TZVPD basis with density fitting, in SMD's continuum of water at 25 °C, with SMD18's radii for Br and I and at least 2 Å for each metal. Elements past Kr have def2's scalar-relativistic core potentials, and there is no other relativity, no spin–orbit coupling and no counterpoise correction. The second continuum is C-PCM, with 1.2 times the van der Waals radii (1.32 Å for H, and at least 2.4 Å for metals) and no surface tensions. The values in a vacuum are on the same structures. There most ions with two or more negative charges don't bind their last electrons, which only the basis holds in. CCSD(T) is a composite estimate of its basis limit in a vacuum, with ωB97M-V's solvation energy added: Hartree–Fock in quadruple zeta, MP2's correlation extrapolated from triple and quadruple zeta (both by PySCF), and Psi4's DLPNO-CCSD(T) less its local MP2 in triple zeta, with its normal cut-offs, but for a tight one on pairs and looser ones on triples. The bases are jun-cc-pV(n+d)Z for H, B to F and Al to Cl, cc-pwCVnZ for the d block, and aug-cc-pwCVnZ less its highest diffuse shell for the heavier p block, with core potentials from Cu on. The d block's outer cores and the heavier p block's d shells are correlated, and other cores are frozen. On 14 small reactions of ours, the local approximation was 0.014 eV (0.6% of their mean size) from canonical CCSD(T) on average, and at most 0.04 eV (3%), and bound every complex a little too weakly.", "water": "With outer waters, a water molecule's chemical potential is the step from (H₂O)₁₂ to (H₂O)₁₃, by the means of about 16 searches of each. Without them, it's that of one molecule in the continuum, at 55.34 mol/L.", "properties": "Charges, spins and Wiberg's bond orders are of ωB97M-V's orbitals in SMD, in intrinsic atomic orbitals that are built on the free atoms' Hartree–Fock orbitals. The frontier levels are that calculation's too, where the lowest empty one is often a diffuse state, and the dipole is about the centre of mass.", "tests": "Of 464 species that were searched again with twice the starts, 13 came out over 14 kJ/mol lower with outer waters, which is 2.5 powers of ten in a constant, and 13 as much higher. The largest fall was 25 kJ/mol. Of 925 searches of outer waters on ions that had several, 1 ended over 25 kJ/mol above their middle one, or the lower of two. Such a stray is left out, but wouldn't be noticed in a complex with a ligand, which nearly always has only one. In 189 reactions with no outer waters, ωB97M-V/def2-QZVPPD was 2.9 kJ/mol from the main method on average (4.2% of their free energies' mean size). In 189 reactions with no outer waters, ωB97M-V by Psi4 was 0.9 kJ/mol from the main method on average (1.3% of their free energies' mean size).", "runs": "The runs below include those on rival forms, whose warnings needn't apply to the forms that are used."}, "results": [{"model": "with 12 outer waters", "equation": "[Hg(NH₃)₄]²⁺ + NH₃ ⇌ [Hg(NH₃)₅]²⁺", "known_error": "Against 553 binding constants that were measured, or follow from measured constants, ωB97M-V's values with 12 outer waters were 2.5 powers of ten off on average (50% of their mean size), with a mean error of +1.8. The other methods' average misses were: PBE0-D3(BJ) 3.3, r²SCAN-D4 2.9, CCSD(T) 2.5 (on 131). Between like-charged cases that differ only in the ion or the ligand, the 2741 changes were off by 67% of their measured mean size, and 92% of the 1754 of a power of ten or more had the right sign. Within one oxidation state, the 2708 changes were off by 67% of their measured mean size, and 92% of the 1736 of a power of ten or more had the right sign. The check of ωB97M-V, whose marks were 2 powers of ten, 50% and 85%, was missed. For the 270 with a ligand that we class, like this one, as binding by one donor, the mean error was +0.3, with a standard deviation of 1.9. For the 78 with this case's charges, the mean error was +2.4, with a standard deviation of 1.8. For the 16 with this ion, the mean error was +0.4, with a standard deviation of 3.3. For the 23 with this ligand, the mean error was +1.3, with a standard deviation of 1.1.", "scatter": "Independent searches of one solute's outer waters scatter by about 6 kJ/mol, which here is a standard deviation of about 1.5 in the value.", "log₁₀ K of binding": {"ωB97M-V": -0.2, "PBE0-D3(BJ)": -0.6, "r²SCAN-D4": -0.6, "CCSD(T)": -1.4}, "agreement": "The 4 methods agree in sign, and span 1.2. They share the structures and the model of the water, whose errors aren't in that spread."}, {"model": "with no outer waters", "equation": "[Hg(NH₃)₄]²⁺ + NH₃ ⇌ [Hg(NH₃)₅]²⁺", "known_error": "Against 553 binding constants that were measured, or follow from measured constants, ωB97M-V's values with no outer waters were 9.3 powers of ten off on average (185% of their mean size), with a mean error of +9.3. The other methods' average misses were: PBE0-D3(BJ) 10.0, r²SCAN-D4 10.1, LC-ωPBE-D3(BJ) 10.4, CCSD(T) 9.1 (on 188). Between like-charged cases that differ only in the ion or the ligand, the 2741 changes were off by 121% of their measured mean size, and 93% of the 1754 of a power of ten or more had the right sign. Within one oxidation state, the 2708 changes were off by 120% of their measured mean size, and 93% of the 1736 of a power of ten or more had the right sign. The check of ωB97M-V, whose marks were 2 powers of ten, 50% and 85%, was missed. For the 270 with a ligand that we class, like this one, as binding by one donor, the mean error was +6.9, with a standard deviation of 5.1. For the 78 with this case's charges, the mean error was +4.3, with a standard deviation of 3.5. For the 16 with this ion, the mean error was +5.6, with a standard deviation of 5.1. For the 23 with this ligand, the mean error was +3.0, with a standard deviation of 1.5.", "log₁₀ K of binding": {"ωB97M-V": -1.8, "PBE0-D3(BJ)": -1.6, "r²SCAN-D4": -0.9, "LC-ωPBE-D3(BJ)": -2.4, "CCSD(T)": -3.1}, "agreement": "The 5 methods agree in sign, and span 2.2, or 122% of ωB97M-V's value. They share the structures and the model of the water, whose errors aren't in that spread.", "in_another_continuum": {"ωB97M-V in C-PCM": -0.8}}], "free_energy's_parts_kJ_per_mol": {"ωB97M-V energy in a vacuum": -80.3, "ωB97M-V SMD solvation": 59.9, "B3LYP-D4 nuclear motion, with spin and symmetry": 30.8, "total with no outer waters": 10.5, "ωB97M-V change to the model with outer waters": -9.5, "total with 12 outer waters": 1.0}, "species": [{"species": "[Hg(NH₃)₄]²⁺", "spin": "singlet", "coordination_number": 4, "shape": "tetrahedral", "bonds_to_the_centre": [{"donor": "NH₃", "B3LYP-D4_lengths_Å": [2.302, 2.302, 2.303, 2.307], "ωB97M-V_bond_orders": [0.21, 0.21, 0.21, 0.21]}], "ωB97M-V_charges_e": {"Hg": 1.42, "NH₃, on average": 0.15}, "most_positive_proton": {"on": "N", "ωB97M-V_charge_e": 0.345, "B3LYP-D4_bond_length_Å": 1.023}, "ωB97M-V_levels_eV": {"highest filled": -11.089, "lowest empty": 0.163}, "ωB97M-V_dipole_D": 0.05, "ωB97M-V_SMD_solvation_energy_kJ_per_mol": -809.8, "CCSD_T1_diagnostic": 0.0111, "B3LYP-D4_zero_point_energy_kJ_per_mol": 395.3, "B3LYP-D4_symmetric_stretch_of_the_bonds_to_the_centre_cm⁻¹": 359, "symmetry_number": 12, "searched": {"relaxations by the learned potential": 440, "constitutions ranked by DFT": 6, "forms that DFT began to relax": 9}, "its_clusters_with_outer_waters": [{"hydrogen_bonds_given_to_the_outer_waters": 7, "hydrogen_bonds_taken_from_them": 0, "ωB97M-V_charge_on_them_e": 0.19, "B3LYP-D4_bonds_to_the_centre_Å": {"NH₃": [2.27, 2.283, 2.303, 2.33]}, "ωB97M-V_chemical_potential_less_that_with_no_outer_waters_kJ_per_mol": 12.0}]}, {"species": "NH₃", "spin": "singlet", "most_positive_proton": {"on": "N", "ωB97M-V_charge_e": 0.304, "B3LYP-D4_bond_length_Å": 1.023}, "ωB97M-V_most_negative_donor's_charge_e": -0.91, "ωB97M-V_levels_eV": {"highest filled": -10.225, "lowest empty": 1.528}, "ωB97M-V_dipole_D": 2.06, "ωB97M-V_SMD_solvation_energy_kJ_per_mol": -13.8, "CCSD_T1_diagnostic": 0.0081, "B3LYP-D4_zero_point_energy_kJ_per_mol": 88.7, "symmetry_number": 3, "searched": {"relaxations by the learned potential": 88, "constitutions ranked by DFT": 1, "forms that DFT began to relax": 1}, "its_clusters_with_outer_waters": [{"hydrogen_bonds_given_to_the_outer_waters": 0, "hydrogen_bonds_taken_from_them": 1, "ωB97M-V_charge_on_them_e": -0.11, "ωB97M-V_chemical_potential_less_that_with_no_outer_waters_kJ_per_mol": 13.4}, {"hydrogen_bonds_given_to_the_outer_waters": 0, "hydrogen_bonds_taken_from_them": 1, "ωB97M-V_charge_on_them_e": -0.12, "ωB97M-V_chemical_potential_less_that_with_no_outer_waters_kJ_per_mol": 7.4}, {"hydrogen_bonds_given_to_the_outer_waters": 1, "hydrogen_bonds_taken_from_them": 1, "ωB97M-V_charge_on_them_e": -0.1, "ωB97M-V_chemical_potential_less_that_with_no_outer_waters_kJ_per_mol": 12.0}]}, {"species": "[Hg(NH₃)₅]²⁺", "spin": "singlet", "coordination_number": 5, "shape": "trigonal bipyramidal", "bonds_to_the_centre": [{"donor": "NH₃", "B3LYP-D4_lengths_Å": [2.352, 2.353, 2.354, 2.463, 2.47], "ωB97M-V_bond_orders": [0.18, 0.18, 0.18, 0.15, 0.14]}], "ωB97M-V_charges_e": {"Hg": 1.41, "NH₃, on average": 0.12}, "most_positive_proton": {"on": "N", "ωB97M-V_charge_e": 0.338, "B3LYP-D4_bond_length_Å": 1.023}, "ωB97M-V_levels_eV": {"highest filled": -9.515, "lowest empty": 0.325}, "ωB97M-V_dipole_D": 0.04, "ωB97M-V_SMD_solvation_energy_kJ_per_mol": -763.7, "CCSD_T1_diagnostic": 0.0109, "B3LYP-D4_zero_point_energy_kJ_per_mol": 488.6, "B3LYP-D4_symmetric_stretch_of_the_bonds_to_the_centre_cm⁻¹": 330, "symmetry_number": 6, "searched": {"relaxations by the learned potential": 440, "constitutions ranked by DFT": 4, "forms that DFT began to relax": 9}, "B3LYP-D4_harmonic_wavenumbers_cm⁻¹": "19 36 40 43 58 60 63 69 81 89 92 94 132 244 289 290 330 438 442 455 457 523 535 540 548 551 552 1106 1111 1150 1154 1154 1580 1580 1581 1581 1582 1582 1583 1583 1584 1584 3459 3460 3460 3460 3461 3579 3579 3580 3581 3582 3582 3584 3584 3585 3585", "B3LYP-D4_atoms_Å": "Hg 0.000 0.000 0.000; N 1.146 0.065 2.187; H 0.504 0.314 2.942; H 1.903 0.753 2.189; H 1.557 -0.841 2.422; N -1.151 -0.071 -2.177; H -0.758 0.606 -2.834; H -2.146 0.139 -2.078; H -1.075 -0.995 -2.607; N 2.041 -0.576 -1.020; H 2.435 -1.423 -0.605; H 2.733 0.169 -0.911; H 1.929 -0.747 -2.022; N -1.439 -1.691 0.780; H -1.288 -1.888 1.773; H -2.420 -1.429 0.663; H -1.292 -2.565 0.269; N -0.577 2.265 0.265; H 0.239 2.830 0.512; H -1.268 2.384 1.010; H -0.977 2.657 -0.590", "its_clusters_with_outer_waters": [{"hydrogen_bonds_given_to_the_outer_waters": 7, "hydrogen_bonds_taken_from_them": 0, "ωB97M-V_charge_on_them_e": 0.22, "B3LYP-D4_bonds_to_the_centre_Å": {"NH₃": [2.294, 2.352, 2.371, 2.465, 2.494]}, "ωB97M-V_chemical_potential_less_that_with_no_outer_waters_kJ_per_mol": 13.4}], "the_first_cluster's_B3LYP-D4_atoms_Å": "Hg 0.000 0.000 0.000; N 0.784 0.756 2.244; H 1.200 -0.054 2.712; H 0.025 1.111 2.826; H 1.494 1.486 2.176; N -1.281 -0.581 -2.024; H -0.963 0.026 -2.786; H -2.286 -0.448 -1.900; H -1.123 -1.550 -2.303; N 2.069 -0.713 -0.690; H 2.256 -1.630 -0.270; H 2.798 -0.059 -0.386; H 2.108 -0.812 -1.710; N -1.172 -1.736 1.112; H -0.825 -1.887 2.061; H -2.176 -1.561 1.171; H -1.023 -2.598 0.576; N -0.715 2.224 -0.271; H 0.111 2.813 -0.126; H -1.425 2.485 0.416; H -1.089 2.418 -1.201; O 2.095 -1.909 2.987; H 2.158 -2.516 3.758; H 2.059 -2.486 2.189; O 1.409 3.396 -2.690; H 0.661 4.032 -2.619; H 1.733 3.294 -1.765; O 2.300 -3.521 5.249; H 1.503 -4.045 5.430; H 3.011 -4.177 5.186; O 0.299 -3.296 -3.275; H 0.799 -2.460 -3.453; H -0.453 -3.281 -3.885; O 1.747 -1.021 -3.678; H 2.408 -1.061 -4.385; H 1.242 -0.180 -3.826; O 4.145 -0.124 2.881; H 4.039 0.431 3.667; H 3.410 -0.790 2.935; O -0.805 5.087 -2.505; H -0.600 6.034 -2.451; H -1.267 4.892 -1.675; O 0.291 1.253 -3.909; H 0.716 2.024 -3.444; H 0.143 1.553 -4.818; O 2.059 -3.415 0.683; H 1.237 -3.691 0.204; H 2.675 -4.157 0.604; O 2.163 3.238 -0.015; H 2.829 2.552 0.238; H 2.539 4.081 0.277; O 3.965 1.273 0.560; H 4.875 1.444 0.277; H 4.039 0.800 1.431; O -0.229 -3.974 -0.690; H -0.071 -3.721 -1.636; H -0.487 -4.907 -0.712"}], "run_times": ["a search by a learned potential (OrbMol-v2, with a cheap continuum), with single points and forces by B3LYP-D4 in C-PCM water in PySCF, 4 runs (17 to 24 atoms): 91 to 264 s each on 16 vCPUs (AMD EPYC).", "relaxation of the likeliest forms by B3LYP-D4 in C-PCM water, in PySCF, 4 runs (17 to 24 atoms): 42 to 538 s each on 8 vCPUs (AMD EPYC, Intel Xeon).", "a search by a learned potential (OrbMol-v2, with a cheap continuum), with single points by B3LYP-D4 in C-PCM water in PySCF, 2 runs (3 to 4 atoms): 18 to 19 s each on 8 vCPUs (AMD EPYC, Intel Xeon).", "relaxation of the likeliest forms by B3LYP-D4 in C-PCM water, in PySCF, 2 runs (3 to 4 atoms): 17 to 23 s each on 4 vCPUs (AMD EPYC).", "vibrations by B3LYP-D4 in C-PCM water, in PySCF, 2 runs (3 to 4 atoms): 5 to 7 s each on 4 vCPUs (AMD EPYC).", "def2-TZVPD single points in PySCF, in four functionals in SMD water, and in ωB97M-V also in C-PCM and a vacuum, 5 runs (3 to 21 atoms): 11 to 264 s each on 4 vCPUs (AMD EPYC, Intel Xeon).", "vibrations by B3LYP-D4 in C-PCM water, in PySCF, 2 runs (17 to 21 atoms): 136 to 341 s each on 16 vCPUs (AMD EPYC).", "a search for forms with more bound waters by a learned potential (OrbMol-v2, with a cheap continuum), with single points by B3LYP-D4 in C-PCM water in PySCF, 2 runs (23 to 24 atoms): 57 to 89 s each on 8 vCPUs (AMD EPYC, Intel Xeon).", "a search of outer waters by a learned potential (OrbMol-v2, with a cheap continuum), 6 runs (40 to 57 atoms): 514 to 1,329 s each on 32 vCPUs (AMD EPYC).", "relaxation with outer waters by B3LYP-D4 in C-PCM water, in PySCF, 6 runs (40 to 57 atoms): 252 to 1,102 s each on 16 vCPUs (AMD EPYC, Intel Xeon).", "def2-TZVPD single points in PySCF, in three functionals in SMD water, 3 runs (53 to 57 atoms): 894 to 995 s each on 16 vCPUs (AMD EPYC).", "vibrations with outer waters by B3LYP-D4 in C-PCM water, in PySCF, 7 runs (40 to 57 atoms): 763 to 2,112 s each on 32 vCPUs (AMD EPYC, Intel Xeon).", "def2-TZVPD single points in PySCF, in three functionals in SMD water, 3 runs (40 atoms): 663 to 699 s each on 8 vCPUs (AMD EPYC)."]}